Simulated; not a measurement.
{"formula": "Rb3Ce(AsO4)2", "space_group": "P-3m1", "property": "orbital make-up of the electronic states", "method": {"name": "r²SCAN+U (U = 1 eV on Ce), with Löwdin's projections of the states", "program": "dft", "known_error": "We haven't tested it with a U on an f shell, and without a U another choice of orbitals often changes a share by 10 to 60% of itself, and typically moves a centre by 0.1 eV, or by 0.3 for an early metal's d and 0.7 for a metal's p."}, "notes": ["The DFT code projects the states on free atoms' orbitals, made orthogonal by Löwdin's method, and our own script averages over energy, so counts and shares are approximate.", "A shell's centre is the mean energy of the middle 80% of its filled states, over all its element's atoms, and its marks are the means around their 10% and 90% points. Its count includes its share of the bonds, so a formally empty shell has one too.", "What a shell has below the lowest energy that is counted, as in the 2s bands of N, O and F, is left out, so its count can be short.", "Energies are from the valence-band top, and states are counted down to −12 eV, or −17 for Rb 4p and As 4s. A shell may have gaps between its marks, so its centre is a mean and needn't be a level. Weight in a distant band can pull a mark far out, and the centre too.", "The U lowers the filled states of the shell that it acts on and raises the empty ones, so these figures depend on its size.", "The shares of the highest filled and the lowest empty state are means over any states that are degenerate with them. Those within 0.3 eV can differ, since a flatter band nearby can outweigh that state.", "The rest of the states lies in shells that aren't named, such as most elements' outer s, or in no orbital, as between the atoms. Most metals' empty p shells aren't projected on, so their neighbours' counts and shares take in part of that weight.", "The d shell of Ce is wide enough to take in part of the neighbours' states, so its weight in the filled states can be too high.", "These states are calculated without spin–orbit coupling, which would split Ce 4f and Rb 4p.", "The remaining notes are on the crystal's structure and ground state.", "In our tests on UO₂, CeO₂ and CeF₃, the gap in r²SCAN+U was about 1 to 3 eV too narrow (against the measured gaps in Chen and Kaltsoyannis, J. Phys. Chem. C 126, 11426, 2022; Lukens et al., Chemical Science, 2023; and Itoh et al., Journal of Luminescence, 2009).", "r²SCAN+U can choose the wrong magnetic order, or give one to a crystal that really has none."], "caution": "The crystal's structure or ground state is in some doubt; see the notes after the results.", "structure": {"cell": {"a": 6.063, "c": 7.963}, "sites": [["Rb", "1a", 0, 0, 0], ["Rb", "2d", "1/3", "2/3", 0.2959], ["Ce", "1b", 0, 0, 0.5], ["As", "2d", "1/3", "2/3", 0.7541], ["O", "2d", "1/3", "2/3", 0.9611], ["O", "6i", 0.1825, 0.8175, 0.6735]], "relaxed_in": "r²SCAN+U (U = 1 eV on Ce)", "starting_structure": "a calculated one from the Alexandria database"}, "values": {"filled_shells": {"Rb 4p": {"electrons_per_atom": 6.0, "centre_eV": -11.33, "lower_mark_eV": -11.5, "upper_mark_eV": -11.1}, "Ce 5d": {"electrons_per_atom": 1.2, "centre_eV": -5.53, "lower_mark_eV": -9.8, "upper_mark_eV": -3.7}, "Ce 4f": {"electrons_per_atom": 1.2, "centre_eV": -0.35, "lower_mark_eV": -4.2, "upper_mark_eV": 0.0}, "As 4s": {"electrons_per_atom": 0.5, "centre_eV": -10.03, "lower_mark_eV": -10.7, "upper_mark_eV": -9.6}, "As 4p": {"electrons_per_atom": 1.2, "centre_eV": -6.56, "lower_mark_eV": -7.4, "upper_mark_eV": -5.2}, "O 2p": {"electrons_per_atom": 5.0, "centre_eV": -4.28, "lower_mark_eV": -7.3, "upper_mark_eV": -2.7}}, "shares_within_0.3_eV_of_the_valence_band_top_percent": {"Ce 4f": 100}, "shares_within_0.3_eV_of_the_conduction_band_bottom_percent": {"Ce 4f": 92, "O 2p": 2, "As 4s": 1, "the rest": 3}, "shares_of_the_highest_filled_state_percent": {"Ce 4f": 100}, "shares_of_the_lowest_empty_state_percent": {"Ce 4f": 93, "As 4s": 3, "O 2p": 2, "the rest": 2}, "other_spins_edge_below_the_valence_band_top_eV": 2.5, "other_spins_edge_above_the_conduction_band_bottom_eV": 0.13, "top_and_bottom_have_opposite_spins": false}, "ground_state": {"method": "r²SCAN+U", "program": "dft", "energy_above_hull_meV_per_atom": 0, "magnetic_order": "ferromagnetic", "kind_of_order_is_decided_in_this_method": false}, "notes_on_the_results": {"notes": ["The highest energy at which Rb 4p holds most of the states is −11.16 eV, and the next band begins 0.75 eV above that.", "The remaining notes are on the crystal's structure and ground state.", "The magnetic order is undecided, since the lowest states are too close to rank with confidence.", "The electrons with a U may settle in several states, and this is the lowest that a search found in this cell."]}, "run_times": {"this_property": ["r²SCAN+U single point with density of states (14 atoms, 100 k-points, 847-point k-mesh for the density of states, spin-polarised): 19 s on 16 vCPUs (AMD EPYC)."]}}